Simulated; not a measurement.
{"step": "Ru(chd)* → Ru(cyclo[CH2CHCHCHCHCH])* + H*", "abbreviations": {"chd": "1,3-cyclohexadiene, C6H8"}, "face": "Ru(0001)", "about": "Part of a network of reactions for the thermal atomic layer deposition of Ru on itself. The slab was cut from the crystal at rev-vdW-DF2's lattice (a = 2.711, c = 4.276 Å), and is 6.4 Å thick, with its lowest 50% of atoms held. In rev-vdW-DF2's tests of this slab with Cl, CO and an adatom, a finer k-mesh than the energies' moved an energy of adsorption by up to 0.01 eV (0.5%), a wider cell (where the site was the same) by 0.01 eV (0.6%), and more held layers by 0.07 eV (3.3%), where the percentages are of those energies' mean size.", "method": "Plane-wave PAW DFT in our DFT code. rev-vdW-DF2 made the structures and vibrations, from starts that learned potentials proposed, and r²SCAN+rVV10, optB88-vdW and RPBE are single points on those structures. optB88-vdW is close kin to rev-vdW-DF2, so their agreement shows little, and RPBE has no dispersion, so it binds large fragments too weakly. A star marks what is adsorbed. Each fragment is alone in its cell on a clean face, where a film that grows is crowded and rough. Energies are electronic, with no zero-point energy unless they say so. The slab is Ru64, with its lowest 32 atoms held, in a cell of 1.02 nm² by 25 Å, with a dipole correction. Its k-mesh is 2×2 shifted for structures and 3×3 shifted for energies, which are extrapolated from a Gaussian smearing of 0.2 eV. Each energy had a search for lower electronic states. rev-vdW-DF2's also tested for a magnet, and the other methods have spin only where it found one. Wavenumbers are with the slab held still, so by the reduced mass the stretch of a bond to one of its atoms is too low, by up to about half where that atom is much the lighter. Reactants and products are each at their lowest found, and apart, from runs that aren't among those timed here. Atoms count as bonded within 1.22 times the sum of their covalent radii plus 0.1 Å, and hollows of different stacking aren't told apart.", "search": "The learned potential PET-MAD began 18 scans and 40 guesses with the bonds half made, and refined the lowest, which it also tried at 24 other places. Another learned potential climbed from 32 copies of the lowest tops. DFT tried 4 of the lowest paths, and a lower one may exist. Moves between sites and conformers are taken to be faster than the step. One calculator jumped between all these structures, which is the likely cause of any warning on its trajectory's energy.", "known_errors": ["Against 15 barriers of small molecules on Ru, Rh, Ir and NiAl, derived from measurements (three are those of functionals that match molecular beams, one of them RPBE), the mean absolute error was 0.41 eV (46% of the mean size) in rev-vdW-DF2, 0.50 (55%) in r²SCAN+rVV10, 0.35 (39%) in optB88-vdW and 0.16 (18%) in RPBE. On average rev-vdW-DF2 put the 7 from the gas 0.56 eV (77%) too low, the 5 splittings on the surface 0.29 eV (31%) too low and the 3 recombinations 0.28 eV (22%) too high. In rev-vdW-DF2, 29 differences between them of over 0.2 eV (0.87 on average) were 58% off, and 86% had the right sign. So rev-vdW-DF2 missed our pass mark (0.2 eV and 25%, with differences under 50% off and 85% right in sign). RPBE met it. Trends between faces are barely tested. No measured case had a halogen, a precursor or a large ligand, or was on Mo or a silicide.", "In all 26 whole reactions that were checked against tabulated enthalpies (of metal halides, carbonyls and RuO₄), all four methods put the way from the gaseous precursor to the film too far uphill, by a mean 1.6 to 1.9 eV a molecule (47% to 57% of the mean size). Their spread doesn't show this error, and how it's shared among the steps is unknown.", "A random 162 steps were searched again on PET-MAD alone, about three times as hard and from another seed. In rev-vdW-DF2 its top was over 0.1 eV lower (about 14% of a typical barrier) in 24, and that much higher in 11. Only 10 of the lower ones were converged saddles that lead to the products, and those were at most 0.5 eV lower.", "As a test of the program alone, VASP made r²SCAN+rVV10 single points on the same structures for 1099 steps of smaller fragments without spin. Its barriers differed from our DFT code's by a mean 0.004 eV (0.6% of their mean size), and by at most 0.03."], "outcome": "The top is a saddle that was converged on DFT's forces, with a negative curvature along its mode. DFT relaxations from its two sides gave the structures before and after it. Those could stop at 0.05 eV/Å, so either may be a shelf and no true minimum.", "reaction_energy_eV": {"rev-vdW-DF2": -0.44, "r²SCAN+rVV10": -0.56, "optB88-vdW": -0.28, "RPBE": 0.26, "range": "0.82 eV, 213% of their mean size (0.28 eV without RPBE)", "signs": "differ, but only by RPBE's"}, "in_rev-vdW-DF2": {"apart": {"Ru(chd)*": "Ru to 3 Ru", "Ru(cyclo[CH2CHCHCHCHCH])*": "Ru to 3 Ru; C to 1 Ru (×2); C to 3 Ru", "H*": "H to 3 Ru"}, "along_the_path": {"before": {"eV_against_the_top_on_the_structures_mesh": -0.56, "parting_C8–H9_Å": 1.1, "bonded": "Ru to 3 Ru"}, "top": {"eV_against_the_top_on_the_structures_mesh": 0.0, "parting_C8–H9_Å": 1.5, "bonded": "Ru to 3 Ru"}, "after": {"eV_against_the_top_on_the_structures_mesh": -0.57, "parting_C8–H9_Å": 2.86, "bonded": "Ru to 3 Ru; H to 1 Ru"}}, "at_the_top": {"bonds_to_the_slab_Å": {"Ru1–Ru(s)": [2.46, 2.48, 2.68]}, "own_bonds_Å": {"Ru1–C2": 2.26, "Ru1–C4": 2.23, "C2–C4": 1.43, "Ru1–C6": 2.2, "C4–C6": 1.43, "Ru1–C8": 2.29, "C6–C8": 1.45, "Ru1–H9": 1.71, "C8–C11": 1.52, "Ru1–C14": 2.32, "C2–C14": 1.41, "C11–C14": 1.52}, "bader_charge_e": 0.21, "bader_charges_e": {"Ru1": 0.27, "C2": -0.08, "C4": -0.1, "C6": -0.1, "C8": -0.07, "C11": 0.08, "C14": -0.09}, "work_function_eV": {"clean": 5.3, "with_it": 4.08}, "d_band_centre_of_the_bonded_atoms_when_clean_eV": -1.46, "largest_move_of_a_slab_atom_Å": 0.14, "wavenumbers_cm-1": "801i 44 45 57 77 79 138 226 283 342 347 437 542 546 587 729 761 817 862 869 887 910 935 981 1019 1044 1062 1117 1130 1165 1277 1302 1366 1398 1423 1429 1472 1678 2880 2980 3028 3074 3089 3093 3110", "structure_Å": "Ru1 0.00 0.00 1.92; C2 -0.57 1.29 3.68; H3 -0.70 2.36 3.52; C4 0.75 0.77 3.87; H5 1.61 1.43 3.96; C6 0.95 -0.64 3.80; H7 1.96 -1.05 3.79; C8 -0.20 -1.51 3.63; H9 -0.52 -1.61 2.18; H10 0.00 -2.59 3.68; C11 -1.54 -1.00 4.11; H12 -2.35 -1.63 3.70; H13 -1.64 -1.01 5.21; C14 -1.64 0.39 3.52; H15 -2.62 0.79 3.25; Ru(s) -1.65 -0.97 0.04; Ru(s) 1.25 -1.01 0.03; Ru(s) -0.23 1.55 0.03"}}, "run_times": ["a search for a fragment's poses with the learned potential PET-MAD (79 atoms): 239 s on 16 vCPUs (AMD EPYC).", "a search for a step's saddles with the learned potential PET-MAD (79 atoms): 632 s on 16 vCPUs (AMD EPYC).", "rev-vdW-DF2 search for a saddle and its ends in our DFT code, with the learned potential PET-MAD choosing the steps, 2 runs (79 atoms): 639 to 847 s each on 16 vCPUs (AMD EPYC).", "rev-vdW-DF2 relaxation of a slab in our DFT code (64 atoms): 29 s on 16 vCPUs (AMD EPYC).", "rev-vdW-DF2 single point on a slab in our DFT code, with a search for lower electronic states, 3 runs (64 to 79 atoms): 18 to 319 s each on 16 vCPUs (AMD EPYC).", "r²SCAN+rVV10 single point on a slab in our DFT code, with a search for lower electronic states, 2 runs (64 to 79 atoms): 115 to 125 s each on 16 vCPUs (AMD EPYC).", "optB88-vdW single point on a slab in our DFT code, with a search for lower electronic states, 2 runs (64 to 79 atoms): 35 to 52 s each on 16 vCPUs (AMD EPYC).", "RPBE single point on a slab in our DFT code, with a search for lower electronic states, 2 runs (64 to 79 atoms): 31 to 46 s each on 16 vCPUs (AMD EPYC).", "searches for saddles and their ends with a learned potential, and not DFT (79 atoms): 18 s on one shared H100.", "rev-vdW-DF2 force constants of an adsorbate by finite differences in our DFT code, 3 runs (79 atoms): 356 to 400 s each on 16 vCPUs (AMD EPYC)."]}